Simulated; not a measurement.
{"formula": "Tl3Pb2PuTe6", "space_group": "C2/m", "property": "band gap", "method": {"name": "HSE06, without phonons or spin–orbit coupling", "program": "dft", "known_error": "In our tests HSE06 left no gap in two magnets that are measured to have one of about 1 eV or more."}, "notes": ["The calculation keeps the crystal's symmetry, so it could miss a gap that needs orbitals or charges to order, or atoms to pair.", "The remaining notes are on the crystal's structure and ground state.", "A partly filled 5f shell has several states in r²SCAN, and a calculation can end in one that is up to 0.1 eV per atom above the lowest, with another gap and another ranking of the magnetic orders. In our tests, r²SCAN's volumes for metals with moments on plutonium ran from 6% too small to 10% too large.", "The ground state's moments on plutonium are the spins alone, without the orbital moments that spin–orbit coupling brings. The real moments on plutonium, and their order, may be quite different, and in many such metals they vanish.", "DFT can miss strong correlation in the 5f bands of plutonium, so the real states at the Fermi level may be quite different.", "r²SCAN+rVV10 can give a metal moments that are too large, or that the real one lacks, and can choose the wrong order."], "structure": {"cell": {"a": 7.871, "b": 13.605, "c": 8.148, "beta": 108.67}, "sites": [["Tl", "2a", 0, 0, 0], ["Tl", "4g", 0, 0.3256, 0], ["Pb", "4h", 0, 0.1641, 0.5], ["Pu", "2d", 0, 0.5, 0.5], ["Te", "4i", 0.2662, 0, 0.7397], ["Te", "8j", 0.2338, 0.3414, 0.7294]], "relaxed_in": "r²SCAN+rVV10", "starting_structure": "a calculated one from the Alexandria database"}, "values": {"band_gap_eV": 0.0}, "ground_state": {"method": "r²SCAN+rVV10", "program": "dft", "energy_above_hull_meV_per_atom": 47, "band_gap_eV": 0.0, "band_gap_with_spin_orbit_eV": 0.0, "magnetic_order": "antiferromagnetic"}, "run_times": {"this_property": ["HSE06 single point with band energies, 4 runs (24 atoms, 12 k-points, bands at 12 k-points, spin-polarised): 28 to 89 min each on 32 vCPUs (Intel Xeon), summing to 4.2 h.", "PBEsol+U single point, 3 runs (24 atoms, 4 k-points, spin-polarised): 53 s to 2.1 min each on 4 vCPUs (Intel Xeon), summing to 4.0 min.", "PBEsol+U search for the lowest filling of the orbitals (24 atoms, 4 k-points, spin-polarised, light settings): 4.1 min on 16 vCPUs (AMD EPYC).", "Together these used 136 vCPU-hours."]}}